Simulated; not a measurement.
{"formula": "C13H12N2O2", "space_group": "P-1", "property": "spin–orbit splittings at the band edges", "method": {"name": "r²SCAN with spin–orbit coupling", "program": "dft", "known_error": "In our tests on 11 semiconductors with no atom heavier than tellurium, r²SCAN's split-off energies were typically 5% under the measured ones (in Carrier and Wei, arXiv:cond-mat/0403409), while its gaps are usually too narrow, and its spin splittings have had only one test against measurement (Sakano et al., arXiv:1205.3005)."}, "notes": ["The bands, and so the gap, were made self-consistent with spin–orbit coupling, with no atom moved.", "The crystal has an inversion, which with time reversal keeps every level twofold, so no band's spins are split.", "Coordinates of k are in the reciprocal axes of the conventional cell.", "The remaining notes are on the crystal's structure and ground state.", "In a crystal of molecules, the gap in r²SCAN+rVV10 was typically 35 to 45% narrower than by G₀W₀ in our tests."], "caution": "The crystal's structure or ground state is in some doubt; see the notes after the results.", "values": {"r²SCAN_gap_without_the_coupling_eV": 2.51, "r²SCAN_gap_with_the_coupling_eV": 2.51, "valence_top_at": "zone-boundary point k = (0.5, −0.5, 0.5)", "conduction_bottom_at": "Γ", "valence_spin_splitting_meV": 0, "valence_spin_splitting_coefficient_α_eV_Å": 0, "conduction_spin_splitting_meV": 0, "conduction_spin_splitting_coefficient_α_eV_Å": 0}, "structure": {"cell": {"a": 6.46, "b": 8.781, "c": 10.61, "alpha": 114.58, "beta": 95.46, "gamma": 100.9}, "sites": [["C", "2i", -0.0071, 0.0923, 0.2266], ["C", "2i", 0.0529, 0.2461, 0.3385], ["C", "2i", 0.1495, -0.0189, 0.2146], ["C", "2i", 0.1642, 0.8123, 0.3616], ["C", "2i", 0.1932, 0.9707, 0.3529], ["C", "2i", 0.2542, 0.1275, 0.4674], ["C", "2i", 0.263, 0.278, 0.4324], ["C", "2i", 0.2865, 0.3881, 0.0762], ["C", "2i", 0.312, 0.1527, 0.6073], ["C", "2i", 0.3666, 0.0884, 0.2051], ["C", "2i", 0.347, 0.669, 0.8986], ["C", "2i", 0.4314, 0.3104, 0.1381], ["C", "2i", 0.438, 0.2632, 0.338], ["H", "2i", -0.0287, 0.3487, 0.3616], ["H", "2i", 0.097, 0.8543, 0.1242], ["H", "2i", 0.1463, 0.9543, 0.857], ["H", "2i", 0.1313, 0.3711, 0.1078], ["H", "2i", 0.2631, 0.5322, 0.8518], ["H", "2i", 0.2527, 0.7357, 0.8585], ["H", "2i", 0.2673, 0.3266, 0.9614], ["H", "2i", 0.3085, 0.4009, 0.5268], ["H", "2i", 0.3625, 0.7236, 1.0131], ["H", "2i", 0.3594, 0.5261, 0.1162], ["H", "2i", 0.4073, 0.7202, 0.5994], ["H", "2i", 0.4869, 0.0134, 0.1914], ["O", "2i", 0.3306, 0.1311, 0.0918], ["O", "2i", 0.4502, 0.3898, 0.2883], ["N", "2i", 0.1323, 0.6823, 0.3693], ["N", "2i", 0.3627, 0.1781, 0.7235]], "relaxed_in": "r²SCAN+rVV10", "starting_structure": "a measured one from the Crystallography Open Database"}, "ground_state": {"method": "r²SCAN+rVV10", "program": "dft", "energy_above_hull_meV_per_atom": 296, "magnetic_order": "none"}, "notes_on_the_results": {"notes": ["Without the coupling, neither edge is a threefold level that lies clear of the other bands, so no split-off energy is given.", "The remaining notes are on the crystal's structure and ground state.", "The crystal's relaxation moved far from the starting structure.", "Its volume ends 10% smaller and its cell's b ends 8% shorter than in the measured structure from which it began. The calculation leaves out thermal and zero-point expansion."]}, "run_times": {"this_property": ["r²SCAN single point, 2 runs (58 atoms): 7 s (24 k-points) and 14 s (96 k-points) on 16 vCPUs (AMD EPYC).", "r²SCAN single point with band energies, 3 runs (58 atoms, 24 k-points): from 10 s (bands at 15 k-points) to 19 s (bands at 91 k-points) on 16 vCPUs (AMD EPYC), summing to 40 s.", "r²SCAN+SOC single point with band energies (58 atoms, 24 k-points, with a search for the band edges over many further k-points): 24 s on 16 vCPUs (AMD EPYC).", "Together these used 23 vCPU-minutes."]}}